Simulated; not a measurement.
{"formula": "CaB5O8(OH)·H2O", "space_group": "P2_1/c", "property": "point defect", "of": {"defect": "O vacancy", "site": ["O", "4e", 0.3902, 0.6721, 0.282]}, "method": {"name": "HSE06 supercell at one k-point, with the atoms held where r²SCAN+rVV10 left them after a search in PBEsol, and corrected for its size", "program": "VASP 6.6.1, with our DFT code for the band gap and the permittivities, and pydefect 0.10.1 for the correction", "known_error": "Seven anion vacancies' levels were 0.5 eV from measured ones on average."}, "notes": ["Only the nearest neighbours are listed, so longer bonds may be left out.", "The remaining notes are on the crystal's structure and ground state.", "The gap in r²SCAN+rVV10 is typically 20 to 30% too narrow, by our tests."], "caution": "Some of these results are doubtful; see the notes after them.", "values": {"host_band_gap_eV": 7.33, "stable_charges": null, "transition_levels": [{"charges": "+2/0", "above_valence_band_eV": 1.82, "below_conduction_band_eV": 5.51}, {"charges": "0/-2", "above_valence_band_eV": null, "below_conduction_band_eV": null}]}, "structure": {"cell": {"a": 6.511, "b": 19.355, "c": 6.513, "beta": 119.4}, "sites": [["Ca", "4e", 0.1813, 0.1933, 0.0414], ["H", "4e", 0.1213, 0.0391, -0.0542], ["H", "4e", 0.1764, 0.5426, 0.093], ["H", "4e", 0.374, 0.0519, 0.1571], ["B", "4e", 0.0872, 0.155, 0.551], ["B", "4e", 0.2222, 0.6841, 0.3487], ["B", "4e", 0.3229, 0.6716, 0.0417], ["B", "4e", 0.3239, 0.0491, 0.6478], ["B", "4e", 0.4866, 0.6599, 0.7685], ["O", "4e", 0.0099, 0.1912, 0.3204], ["O", "4e", 0.0921, 0.6659, 0.8764], ["O", "4e", 0.1082, 0.0813, 0.5249], ["O", "4e", 0.2149, 0.0718, 0.0677], ["O", "4e", 0.2724, 0.6905, 0.5745], ["O", "4e", 0.3, 0.1884, 0.7257], ["O", "4e", 0.3337, 0.5217, 0.1632], ["O", "4e", 0.3902, 0.6721, 0.282], ["O", "4e", 0.4733, 0.5855, 0.7393], ["O", "4e", 0.5023, 0.6781, 0.9968]], "relaxed_in": "r²SCAN+rVV10", "starting_structure": "a measured one from the Crystallography Open Database"}, "ground_state": {"method": "r²SCAN+rVV10", "program": "our DFT code", "energy_above_hull_meV_per_atom": 8, "magnetic_order": "none"}, "notes_on_the_results": {"notes": ["Charges from +2 to −2 were calculated, in a supercell of 228 atoms whose images lie 11.2 Å apart. There, at one mean-value k-point, away from Γ, VASP relaxed 18 defect structures with PBEsol, and then, with r²SCAN+rVV10, the best at each charge that the defect held. A relaxation stops, often at its first step in the second functional, once it is predicted to gain under 4 meV more in the first or 8 meV in the second, and that gain is counted. One that runs out of steps may have up to 50 meV left. The size correction (after Kumagai and Oba) uses a static permittivity of 6.0 to 8.0 by axis. Of two sites it is on the one that is lowest at a charge of +2, by 0.25 eV in PBEsol. Its other charges were started only there, and on another site its levels may differ. Of the ten sites that O has, only three were calculated.", "VASP then ran HSE06 on five of the defect's structures and on the perfect cell, with the atoms held. Those are the states that were stable in r²SCAN or might become so, and the hybrid hasn't tested any other charge. The valence-band top is the perfect cell's highest level, moved by r²SCAN's step from its k-point to the true top, and the gap of 7.3 eV is HSE06's by our DFT code.", "The study in r²SCAN has these doubts. At a charge of −2, but for the move of the conduction-band bottom to HSE06's, electrons are bound hardly more deeply than in the perfect crystal, if at all, and may lie on the host. So that charge isn't counted. Whether a charge more negative than 0 is stable isn't known, since that turns on an energy that this method can't give. The hybrid ran only on its structures, so a level beside a charge of −2 isn't settled here either.", "As the Fermi level rises through the gap, the defect's charge seems to go from +2 to 0, then −2. (+2/0) lies 1.82 eV above the valence-band top and 5.51 eV below the conduction-band bottom. It takes more than one electron at once (negative U), and there the charge +1 lies 0.82 eV higher. (0/−2) isn't settled, and came out 5.78 eV above the valence-band top and 1.54 eV below the conduction-band bottom. It takes more than one electron at once (negative U), and there the charge −1 lies 0.66 eV higher.", "Counting from the valence-band top, the study from r²SCAN+rVV10's energies, in the same gap, has (+2/0) at 1.72 eV; (0/−2) at 5.72 eV. Not all of that study's levels are settled.", "At a charge of +2, its 2 nearest B (at first 1.39 Å away) move about 0.5 Å outwards. At a charge of 0, one H atom nearby moves 2.6 Å, into the empty site, and then has 1 B at 1.20 Å. At a charge of −2, one H atom nearby moves 2.1 Å towards the site, and then has 1 B at 1.26 Å, while one other H atom moves 1.5 Å towards the site.", "It didn't settle on every site, so a lower one may have been missed.", "HSE06 often makes so wide a gap too narrow, by a few tenths of an eV or, in the widest, by over 2 eV, so levels may lie further from one edge or both than is given, and one just inside the true gap may be missed."]}, "run_times": {"this_property": ["Our DFT code, r²SCAN single point, 2 runs (76 atoms): 13 s (12 k-points) and 36 s (72 k-points) on 16 vCPUs (AMD EPYC).", "Our DFT code, r²SCAN single point with band energies, 4 runs (76 atoms): from 15 s (12 k-points, bands at 10 k-points) to 41 s (12 k-points, bands at 54 k-points) on 16 vCPUs (AMD EPYC), summing to 97 s.", "Our DFT code, HSE06 single point with band energies (76 atoms, 9 k-points, bands at 1 k-point): 2.4 min on 32 vCPUs (AMD EPYC).", "Our DFT code, r²SCAN DFPT Γ-point phonons, permittivity and Born charges with their ground state (76 atoms, 12 k-points, further k-points of its own for the field's response): 4.3 min on 16 vCPUs (AMD EPYC).", "pydefect, finite-size charge corrections, 25 runs: 2 to 7 s each on 4 vCPUs, summing to 97 s.", "Its runs, timed or not, include those on the perfect crystal, and the semilocal search for the defect's structures."]}}